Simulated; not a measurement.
{"formula": "YNbN2", "space_group": "Pnma", "property": "relaxed structure and formation energy", "method": {"name": "r²SCAN", "program": "dft", "known_error": "On compounds other than oxides and halides in our tests, it missed measured formation enthalpies by 0.06 eV per atom and volumes by 1.6% on average. Its competing phases and elements may have used any of our builds. Put on one zero, their energies agreed within 0.13 meV per atom in nine of ten, but about one magnetic run in fifty ended in another state."}, "notes": ["A learned potential took the relaxation's first steps, and DFT finished it. No distortion of lower symmetry was looked for, except any that an order of spins or orbitals brings, so the crystal may be unstable against one.", "The hull is built from a list of measured and predicted phases of these elements, in the same method. Most of those were relaxed by a learned potential and then loosely by DFT, which in a few left the potential's cell as it was.", "In our tests the cohesive energies of 22 transition metals missed by 0.4 eV per atom on average, and a compound carries its elements' errors in proportion.", "The states at the Fermi level are averaged over about 0.1 eV.", "A label such as N1 counts that element's sites, in the structure's order.", "The formation energy is relative to hcp Y (ferromagnetic in r²SCAN, unlike the real metal; the moments lower that metal by about 40 meV per Y atom), bcc Nb and N₂ molecules."], "structure": {"cell": {"a": 5.66, "b": 3.249, "c": 10.955}, "sites": [["Y", "4c", 0.089, 0.25, 0.1374], ["Nb", "4c", 0.4153, 0.25, 0.8889], ["N", "4c", 0.1601, 0.25, 0.7567], ["N", "4c", 0.2455, 0.25, 0.4953]], "relaxed_in": "r²SCAN", "before_relaxation": {"source": "a calculated one from the Alexandria database", "space_group": "Pnma", "cell": {"a": 5.697, "b": 3.281, "c": 10.989}, "sites": [["Y", "4c", 0.0888, 0.25, 0.1383], ["Nb", "4c", 0.4137, 0.25, 0.891], ["N", "4c", 0.1583, 0.25, 0.7554], ["N", "4c", 0.247, 0.25, 0.4941]]}}, "values": {"formation_energy_eV_per_atom": -1.609, "energy_above_hull_meV_per_atom": 40, "cohesive_energy_eV_per_atom": 6.64, "band_gap_eV": 0.0, "states_at_fermi_level_per_eV_per_atom": 0.21, "unenhanced_sommerfeld_coefficient_mJ_per_K2_per_mol_of_atoms": 0.5, "density_g_per_cm3": 6.92, "volume_Å3_per_atom": 12.59, "magnetic_order": "none", "dimensions_of_bonding": 3, "is_polar": false, "nearest_neighbours_Å": {"Nb–N": 2.05, "Y–N": 2.43}, "neighbours": {"Y": "7 N (1 at 2.43, 4 at 2.44 and 2 at 2.52 Å), 7 Nb at 3.20 to 3.30 Å and 4 Y (2 at 3.25 and 2 at 3.57 Å)", "Nb": "5 N at 2.05 to 2.26 Å, 4 Nb (2 at 3.08 and 2 at 3.25 Å) and 7 Y at 3.20 to 3.30 Å", "N1": "2 Nb at 2.05 and 2.11 Å (176° apart) and 4 Y (2 at 2.44 and 2 at 2.52 Å)", "N2": "3 Nb (2 at 2.20 and 1 at 2.26 Å) and 3 Y (1 at 2.43 and 2 at 2.44 Å)"}, "lowest_mixture_of_other_formulas": [{"formula": "YN", "space_group": "Fm-3m", "share_of_atoms": 0.5, "formation_energy_eV_per_atom": -1.959, "structure_is_from": "the Materials Project"}, {"formula": "NbN", "space_group": "P-62m", "share_of_atoms": 0.5, "formation_energy_eV_per_atom": -1.338, "structure_is_by_analogy": true}], "energy_above_that_mixture_meV_per_atom": 40}, "notes_on_the_results": {"notes": ["Through its 7 N, Y shares faces with 2 Y, edges with 4 Y and 7 Nb, and corners with 4 Y and 3 Nb. Through its 5 N, Nb shares edges with 7 Y and 2 Nb, and corners with 3 Y and 4 Nb (Nb–N–Nb 95 to 176°).", "Another structure of this formula, one from our own calculations in space group P6_3/mmc, lies 40 meV per atom below the crystal. That structure has a formation energy of −1.649 eV per atom and 12.2 Å³ per atom, and is listed with 8 atoms in its primitive cell. On its own mesh of k-points, that structure's gap is 0.1 eV in r²SCAN (a full calculation, which looks between those k-points, may find it up to 1 eV narrower, or closed).", "No lower state came from starting with parallel spins.", "It has no gap, as the valence and conduction bands overlap, by at least 0.53 eV."]}, "run_times": {"relaxation_and_ground_state": ["The learned potential PET-MAD, first guess at the structure, which DFT may not use (16 atoms): 11 s on 4 vCPUs (Intel Xeon).", "r²SCAN single point, 2 runs (16 atoms): 6 s (180 k-points, light settings) and 8 s (60 k-points, spin-polarised) on 4 vCPUs (AMD EPYC).", "r²SCAN single point, 3 runs (16 atoms): from 5 s (180 k-points, spin-polarised, light settings) to 6 s (462 k-points) on 16 vCPUs (AMD EPYC), summing to 16 s.", "r²SCAN relaxation (16 atoms, 210 k-points, 8 steps): 8 s on 16 vCPUs (AMD EPYC).", "r²SCAN single point with band energies, 3 runs (16 atoms, 216 k-points): from 13 s (bands at 41 k-points) to 25 s (bands at 648 k-points) on 16 vCPUs (Intel Xeon), summing to 56 s.", "r²SCAN single point with band energies (16 atoms, 216 k-points, bands at 21 k-points): 10 s on 4 vCPUs (AMD EPYC).", "Together these used 24 vCPU-minutes."]}}